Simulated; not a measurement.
{"formula": "Tm2S3", "space_group": "R-3c", "property": "phonon spectrum", "method": {"name": "harmonic phonons by finite displacements in r²SCAN", "program": "Our DFT code for the forces and phonopy 4.13 for the interpolation, with our own scripts for the force constants and sums", "known_error": "In our tests of r²SCAN on insulators without moments, the highest optical frequency at Γ, without any longitudinal shift, was typically 1.3% from the measured one (91 crystals) and the entropy at 298 K 1.2% (62), with nine in ten within about 6 and 4%, but one soft polar mode was 30% too low."}, "notes": ["The force constants are from frozen waves at 4 distinct wavevectors, on a superlattice that is at least 13 Å across.", "The LO–TO splitting is from Born charges and ε∞ found by perturbation theory in our DFT code with r²SCAN.", "The sums over the modes are given whether or not the crystal survives to each temperature, and leave out anharmonicity and thermal expansion.", "The sums also lack the part of the 4f electrons that are held in the core.", "An instability between the calculated wavevectors could be missed, as could a weak one to a uniform strain.", "The Debye temperature is that of a Debye spectrum with the same mean frequency, and can lie far from the usual one, which rests on the sound waves.", "The dispersion's lines are in the reciprocal axes of the conventional cell, and run from Γ up to the wave that doubles the primitive cell. A point with * is interpolated, which is least sure for the lowest branches, and can make a real mode imaginary. At ζ = 0 the longitudinal modes have their shift for that direction.", "Wavevectors q are in the reciprocal axes of the conventional cell.", "Our tests of these vibrations against measurement had no crystal with a partly filled 4f shell in the core.", "The remaining notes are on the crystal's structure and ground state.", "A real form can lie above another if it is made at high pressure or temperature. DFT can also misrank two forms, as r²SCAN puts rutile above anatase, and hcp Co above bcc.", "Tm is calculated as trivalent, with its 4f electrons held in the core, so their moment and levels are left out. Its PAW file is pslibrary's, regenerated with an added f projector that was set by agreement with VASP.", "Tm's empty 4f level may really lie below the conduction band, and narrow the gap.", "The gap in r²SCAN is usually too narrow, unless a real 4f level lies inside it."], "caution": "The crystal's structure or ground state is in some doubt; see the notes after the results.", "values": {"has_imaginary_modes": false, "highest_frequency_cm-1": 343, "optical_frequencies_at_gamma_cm-1": [72, 88, 88, 94, 95, 95, 137, 137, 156, 156, 156, 159, 166, 166, 181, 234, 234, 245, 245, 248, 272, 280, 280, 302, 302, 315, 341], "frequencies_at_zone_boundary_cm-1": {"q = (0, 1/2, 1)": [51, 56, 64, 65, 72, 80, 83, 86, 110, 111, 147, 153, 155, 164, 165, 173, 178, 185, 238, 240, 245, 248, 265, 269, 277, 280, 304, 325, 329, 337], "q = (1/2, 0, 1/2)": [54, 54, 56, 56, 72, 72, 116, 116, 122, 122, 129, 129, 151, 151, 162, 162, 187, 187, 239, 239, 251, 251, 263, 263, 282, 282, 321, 321, 332, 332], "q = (0, 0, 3/2)": [61, 61, 61, 61, 71, 71, 116, 116, 121, 121, 121, 121, 164, 164, 164, 164, 177, 177, 240, 240, 240, 240, 292, 292, 292, 292, 296, 296, 342, 342]}, "dispersion_cm-1": {"(ζ, 0, 0)": {"ζ = 0": [0, 0, 0, 72, 88, 88, 94, 95, 96, 137, 137, 156, 156, 156, 159, 166, 181, 188, 234, 245, 245, 248, 272, 276, 280, 302, 302, 315, 336, 341], "ζ = 3/4*": [48, 52, 66, 69, 72, 81, 84, 106, 117, 123, 134, 140, 159, 160, 163, 166, 182, 183, 237, 240, 244, 246, 272, 279, 282, 286, 308, 313, 336, 339], "ζ = 3/2": [51, 56, 64, 65, 72, 80, 83, 86, 110, 111, 147, 153, 155, 164, 165, 173, 178, 185, 238, 240, 245, 248, 265, 269, 277, 280, 304, 325, 329, 337]}, "(ζ, ζ, 0)": {"ζ = 0": [0, 0, 0, 72, 88, 88, 94, 95, 96, 137, 137, 156, 156, 156, 159, 166, 181, 188, 234, 245, 245, 248, 272, 276, 280, 302, 302, 315, 336, 341], "ζ = 1/3*": [54, 58, 59, 61, 66, 78, 84, 98, 126, 131, 131, 141, 152, 160, 163, 170, 183, 186, 241, 244, 244, 248, 261, 267, 272, 280, 319, 322, 331, 333], "ζ = 1/2": [51, 56, 64, 65, 72, 80, 83, 86, 110, 111, 147, 153, 155, 164, 165, 173, 178, 185, 238, 240, 245, 248, 265, 269, 277, 280, 304, 325, 329, 337]}, "(0, 0, ζ)": {"ζ = 0": [0, 0, 0, 72, 88, 88, 94, 95, 95, 137, 137, 156, 156, 159, 166, 166, 181, 185, 234, 234, 245, 245, 272, 280, 280, 302, 302, 315, 340, 341], "ζ = 3/4*": [36, 36, 58, 71, 79, 79, 92, 104, 104, 135, 135, 145, 157, 157, 167, 167, 179, 180, 232, 232, 246, 246, 281, 284, 284, 299, 299, 309, 340, 343], "ζ = 3/2": [61, 61, 61, 61, 71, 71, 116, 116, 121, 121, 121, 121, 164, 164, 164, 164, 177, 177, 240, 240, 240, 240, 292, 292, 292, 292, 296, 296, 342, 342]}}, "density_of_states": {"bin_width_cm-1": 20, "percent_of_modes": [0, 1, 7, 11, 6, 5, 6, 10, 8, 6, 0, 3, 10, 9, 4, 5, 8, 0]}, "mean_frequency_cm-1": 182, "mean_frequency_by_element_cm-1": {"Tm": 105, "S": 234}, "debye_temperature_of_the_mean_frequency_K": 350, "widest_gap_cm-1": 43, "branch_groups": [{"branches": 18, "range_cm-1": [0, 189], "kinetic_energy_percent": {"Tm": 64, "S": 36}}, {"branches": 12, "range_cm-1": [232, 343], "kinetic_energy_percent": {"S": 95}}], "zero_point_energy_meV_per_atom": 33.9, "vibrational_free_energy_meV_per_atom": {"50 K": 33, "100 K": 29, "200 K": 10, "298 K": -19, "600 K": -151, "1000 K": -385}, "vibrational_entropy_J_per_K_mol_atoms": {"50 K": 4.0, "100 K": 11.4, "200 K": 24.1, "298 K": 33.0, "600 K": 49.7, "1000 K": 62.3}, "isochoric_heat_capacity_J_per_K_mol_atoms": {"50 K": 7.1, "100 K": 14.7, "200 K": 21.2, "298 K": 23.1, "600 K": 24.5, "1000 K": 24.8}, "isochoric_specific_heat_at_298_K_J_per_g_K": 0.266, "mean_on_site_force_constant_N_per_m": {"Tm": 138, "S": 113}, "rms_displacement_along_one_axis_at_298_K_Å": {"Tm": 0.087, "S": 0.095}, "rms_displacement_along_one_axis_at_0_K_Å": {"Tm": 0.034, "S": 0.052}, "rms_displacement_by_axis_at_298_K_Å": {"Tm": {"c": 0.089, "perpendicular to c": 0.087}, "S": {"c": 0.098, "perpendicular to c": 0.093}}}, "structure": {"cell": {"a": 6.765, "c": 18.269}, "sites": [["Tm", "12c", 0, 0, 0.1506], ["S", "18e", 0.3031, 0, 0.25]], "relaxed_in": "r²SCAN", "starting_structure": "a measured one from the Crystallography Open Database"}, "ground_state": {"method": "r²SCAN", "program": "our DFT code", "energy_above_hull_meV_per_atom": 13, "magnetic_order_without_4f_moments": "none"}, "notes_on_the_results": {"notes": ["The optical frequencies at Γ are without the shift of the longitudinal modes, which takes none above the highest.", "The zone's boundary is listed only where a wave doubles the cell. The softest mode there has 81% of its kinetic energy on Tm and 19% on S.", "The remaining notes are on the crystal's structure and ground state.", "The crystal lies 13 meV per atom above another structure of this formula, a measured one (COD 1537163) in space group Ia-3."]}, "run_times": {"this_property": ["Our DFT code, r²SCAN single point, 7 runs (10 atoms, 4×4×4 k-mesh): 7 to 21 s each on 4 vCPUs (AMD EPYC), summing to 1.9 min.", "Our DFT code, r²SCAN single point, 19 runs (20 atoms, 32 k-points): 9 to 15 s each on 16 vCPUs, summing to 3.6 min.", "Our DFT code, r²SCAN DFPT permittivity and Born charges with their ground state (10 atoms, 50 k-points, 72-point k-mesh for the field's response in a reduced basis, 600-point k-mesh for the sum of the electric susceptibility): 68 s on 16 vCPUs (AMD EPYC).", "phonopy, phonon spectrum and thermal properties from given force constants (10 atoms): 3 s on 4 vCPUs (AMD EPYC).", "phonopy, phonon density of states from given force constants (10 atoms): 2 s on 4 vCPUs (AMD EPYC).", "phonopy, phonon dispersion from given force constants (10 atoms): 1 s on 4 vCPUs (AMD EPYC).", "Together these used 84 vCPU-minutes."]}}